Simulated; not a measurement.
{"property": "XPS core-level shifts at a defect", "host": "monoclinic ZrO₂", "formula": "ZrO2", "space_group": "P2_1/c", "defect": "F on a site of O next to a vacancy of O", "symbol": "F_O–v_O(-1)", "charge": -1, "series": ["Core-level shifts of F in monoclinic ZrO₂", "Core-level shifts of the host's atoms around a guest on a site of O next to a vacancy of O in monoclinic ZrO₂"], "method": "Every value is calculated by DFT, and not measured, in the plane-wave PAW program VASP 6.6.1. The cell has 144 sites, on a lattice from r²SCAN in our DFT code, with one mean-value k-point, a cutoff of 410 eV and the PAW files F, O and Zr_sv. The start is the lowest state of this charge in an earlier search of many sites, shapes and spins, in r²SCAN and HSE06. Its relaxation is in the meta-GGA r²SCAN, as a closed shell. That state's bonds, charges and core levels are used to choose at most three atoms, within 5.5 Å of the defect. On that structure, r²SCAN, the screened hybrid HSE06 and the GGA PBEsol give each one's binding energy as the difference of two total energies (ΔSCF), without and with a whole core hole. Its electron leaves the cell, the valence electrons relax, and the atoms and the other core electrons are held. The hole has no spin, and there is no spin–orbit coupling. Such an energy holds a constant of the PAW file, so only its shift is given, from a reference in the same supercell. Our own code aligns each cell with the perfect one by its far atoms' core levels, and takes out the potential of a charged defect's images, as Kumagai and Oba's point charges (Phys. Rev. B 89, 195205) in the crystal's calculated static permittivity. Bader charges are from critic2, with the smooth valence density summed in the whole density's basins, so they can differ from all-electron ones. The warm-ups start from neutral atoms' density, which in a charged cell draws a harmless warning from VASP's mixer (BRMIX).", "definitions": "A positive shift is to a higher binding energy. It's that between two peaks of one sample, with one Fermi level, in the limit of few defects. A defect that moves the Fermi level also moves all the peaks together, which isn't counted. A charged defect's own potential is counted, with no screening by free carriers or by a nearby defect of the other sign. The initial-state part is from the Kohn–Sham core level in the ground state, and the screening part is the rest, which is negative where the electrons screen the hole better than at the reference. The final state is the one that an SCF with a closed shell reached, and there are no satellites, widths or intensities. Few atoms lie beside a dilute defect, so a shift doesn't show that its peak could be seen. A small v is a vacancy.", "lab_check": "This method missed its lab check, whose mark was a mean miss of 25%. On 36 shifts of a host's atom with one or two known bonds changed, r²SCAN's mean miss was 0.63 eV, or 56% of the measured shifts' mean size (59% in HSE06 and 52% in PBEsol). Of the 34 that were measured at 0.3 eV or more, it gave 33 the right sign and 1 almost no shift, but it gave the smaller shift of Si–H in silicon the wrong sign. All are lines of O, C, Si, Ge or As, so no metal's line was checked, and none was measured at a lone defect in a bulk crystal. They are of the same bond at a surface, at an interface or in a film, where its strain, screening and charge differ. Our shift was too large in 13 of the 14 where our defect was charged (mostly O–H), and too small in 15 of the 22 where it was neutral. On 6 shifts between two forms of a guest, mostly in heavily doped or implanted samples, r²SCAN's mean miss was 2.55 eV (89%), with every sign right. Most of that miss is from two shifts in SiO₂ between forms of opposite charge, which it made about 2.5 times too large.", "known_error": "In our tests in r²SCAN, a cell about twice as large moved 35 shifts at 16 charged defects by a mean 0.02 eV (1.5% of their mean size) and at most 0.08, and 12 shifts at 6 neutral ones by a mean 0.04 eV (6%) and at most 0.15, at a deep defect in silicon. A cutoff of 600 eV with harder PAW files for the light elements moved 20 shifts by a mean 0.01 eV (0.7%). Like atoms' core levels in the perfect cells differ by up to 0.04 eV, and mostly by under 0.01, so a shift of under 0.1 eV means little. Searching 61 defects again, with three times the random moves, found a lower state at 7 of their 183 stable charges (4%).", "lines": [{"line": "F 1s", "atom": "F1", "which": "the defect's own F", "neighbours_in_r²SCAN": "3 Zr at 2.13 to 2.28 Å and 3 O at 2.54 to 2.71 Å", "Bader_charge_in_r²SCAN_e": -0.81, "against": "the line of F_O(+1) in the same crystal", "shift_eV": {"r²SCAN": -0.65, "HSE06": -0.77, "PBEsol": -0.56}, "agreement_between_methods": "The three methods agree on the sign. They span 0.21 eV, or 32% of their mean size.", "parts_in_r²SCAN_eV": {"initial_state": -0.51, "screening": -0.14}, "alignment_and_images_included_in_r²SCAN_eV": -0.34, "reference_sites_in_r²SCAN": [{"neighbours": "3 Zr at 2.17 to 2.30 Å and 6 O at 2.50 to 2.80 Å", "Bader_charge_e": -0.8}]}, {"line": "Zr 3d", "atom": "Zr2", "which": "the Zr whose bonds the defect changes most, or one of several such, which is on or near a site of its own, 2.0 Å from the nearest part of the defect", "neighbours_in_r²SCAN": "5 O at 2.10 to 2.25 Å and 1 F at 2.23 Å", "Bader_charge_in_r²SCAN_e": 1.77, "against": "the line of Zr in the perfect crystal", "note": "With the hole the far atoms feel only part of the charge that they do of a hole in the perfect crystal (70% in PBEsol). So some charge may have fallen towards that hole, or another final state may lie close by, and this shift is less sure.", "shift_eV": {"r²SCAN": -2.58, "HSE06": -3.02, "PBEsol": -2.19}, "agreement_between_methods": "The three methods agree on the sign. They span 0.83 eV, or 32% of their mean size.", "parts_in_r²SCAN_eV": {"initial_state": -1.33, "screening": -1.25}, "alignment_and_images_included_in_r²SCAN_eV": -0.18, "reference_sites_in_r²SCAN": [{"neighbours": "7 O at 2.05 to 2.27 Å", "Bader_charge_e": 2.66}]}, {"line": "O 1s", "atom": "O17", "which": "of the O at and around the defect, the one with the largest initial-state shift, which is on or near a site of its own, 3.6 Å from the nearest part of the defect", "neighbours_in_r²SCAN": "3 Zr at 2.05 to 2.15 Å", "Bader_charge_in_r²SCAN_e": -1.31, "against": "the line of O on the same kind of site in the perfect crystal", "note": "With the hole the lowest empty level lies only 0.18 eV in PBEsol above the highest filled one, at this k-point. So some charge may have fallen towards that hole, or another final state may lie close by, and this shift is less sure.", "shift_eV": {"r²SCAN": -0.45, "HSE06": -0.5, "PBEsol": -0.39}, "shift_from_the_mean_line_of_all_its_sites_eV": {"r²SCAN": -0.68, "HSE06": -0.75, "PBEsol": -0.62}, "agreement_between_methods": "The three methods agree on the sign. They span 0.11 eV, or 25% of their mean size.", "parts_in_r²SCAN_eV": {"initial_state": -0.34, "screening": -0.11}, "alignment_and_images_included_in_r²SCAN_eV": -0.17, "reference_sites_in_r²SCAN": [{"share": 0.5, "neighbours": "4 Zr at 2.15 to 2.27 Å", "Bader_charge_e": -1.36, "shift_from_the_mean_eV": 0.22}, {"is_this_atom's": true, "share": 0.5, "neighbours": "3 Zr at 2.05 to 2.16 Å", "Bader_charge_e": -1.3, "shift_from_the_mean_eV": -0.22}]}], "structure_in_r²SCAN": {"shape": "One F lies on a 3-fold site of O, with 3 Zr at 2.13 to 2.28 Å and 3 O at 2.54 to 2.71 Å. A 4-fold site of O is empty, 3.39 Å from the F. The empty site of O is of kind 1 of 2, which has 4 Zr at 2.15 to 2.27 Å in the perfect crystal. The site of O that holds F is of kind 2 of 2, which has 3 Zr at 2.05 to 2.16 Å in the perfect crystal.", "largest_force_eV_per_Å": 0.03, "triplet_above_the_closed_shell_at_this_structure_and_k_point_eV": 0.19, "nearest_and_most_shifted_atoms": {"columns": "atom, x, y and z (Å from the defect's middle), Bader charge (e), and initial-state shift (eV; F 1s, O 1s and Zr 3d) from its own site in the perfect crystal, or for one of the defect's own atoms from its reference", "rows": ["F1 -1.445 -0.165 0.869 -0.81 -0.51", "Zr2 0.035 1.257 -0.015 +1.77 -1.33", "Zr3 2.017 -1.265 0.480 +2.18 -0.89", "Zr4 -3.162 -1.390 0.539 +2.65 +0.04", "Zr5 0.304 -0.908 -2.427 +2.27 -1.00", "Zr6 2.544 1.714 -2.109 +2.33 -0.65", "Zr7 -0.534 -0.929 2.811 +2.66 +0.07", "O8 -0.861 0.659 -1.812 -1.32 -0.09", "O9 -2.290 -1.984 2.432 -1.31 -0.04", "O10 0.948 0.233 1.754 -1.37 -0.01", "O11 1.869 0.200 -3.429 -1.38 -0.12", "O12 1.007 -2.428 -1.113 -1.38 -0.12", "O13 -1.749 0.598 3.455 -1.30 -0.09", "O14 0.967 2.894 -1.112 -1.37 -0.14", "O15 -1.848 2.383 -0.195 -1.30 -0.31", "O16 -1.850 -2.778 -0.177 -1.31 -0.03", "O17 3.308 -2.809 -0.201 -1.31 -0.34", "Zr18 5.013 1.283 0.116 +2.63 -0.30", "Zr19 2.556 -3.493 -2.096 +2.64 -0.34"]}, "references": {"F_O(+1)": "One F lies on a 3-fold site of O, with 3 Zr at 2.17 to 2.30 Å and 6 O at 2.50 to 2.80 Å. The site of O that holds F is of kind 2 of 2, which has 3 Zr at 2.05 to 2.16 Å in the perfect crystal."}, "primitive_cell_Å": ["5.1534 0.0000 -0.0098", "0.0000 5.2249 0.0000", "-0.8617 0.0000 5.2606"], "supercell_matrix": [[-1, -2, -1], [1, -2, 1], [-2, 1, 1]], "nearest_image_Å": 12.5}, "run_times": ["r²SCAN relaxation in VASP, with core levels and a triplet's single point, 2 runs (143 to 144 atoms): 827 to 848 s each on 16 vCPUs (AMD EPYC, Intel Xeon).", "r²SCAN relaxation of the perfect cell in VASP, with core levels and Bader charges (144 atoms): 405 s on 16 vCPUs (AMD EPYC).", "r²SCAN single point in VASP, and its Bader charges in critic2, 3 runs (143 to 144 atoms): 243 to 312 s each on 16 vCPUs (AMD EPYC).", "r²SCAN single points without a core hole and with each, in VASP, from a semilocal warm-up, 4 runs (143 to 144 atoms): 260 to 1,103 s each on 16 vCPUs (AMD EPYC).", "HSE06 single point without a core hole, in VASP, from a semilocal warm-up, 3 runs (143 to 144 atoms): 1,351 to 1,476 s each on 16 vCPUs (AMD EPYC).", "HSE06 single point with a core hole, in VASP, from a semilocal warm-up, 7 runs (143 to 144 atoms): 846 to 1,271 s each on 16 vCPUs (AMD EPYC, Intel Xeon).", "PBEsol single points without a core hole and with each, in VASP, from a semilocal warm-up, 4 runs (143 to 144 atoms): 239 to 523 s each on 16 vCPUs (AMD EPYC).", "PBEsol single point without a core hole, in VASP, from a semilocal warm-up (144 atoms): 140 s on 16 vCPUs (AMD EPYC)."]}